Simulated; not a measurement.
{"formula": "Y3Nb2Al9", "space_group": "Immm", "property": "orbital make-up of the electronic states", "method": {"name": "r²SCAN, with Löwdin's projections of the states", "program": "our DFT code", "known_error": "In our tests on 61 crystals, our DFT code and VASP agreed within 0.05 eV on a centre and 1 point on a share nine times in ten, but another choice of orbitals often changes a share by 10 to 60% of itself, and typically moves a centre by 0.1 eV, or by 0.3 for an early metal's d and 0.7 for a metal's p."}, "notes": ["Our DFT code projects the states on free atoms' orbitals, made orthogonal by Löwdin's method, and our own script averages over energy, so counts and shares are approximate.", "A shell's centre is the mean energy of the middle 80% of its filled states, over all its element's atoms, and its marks are the means around their 10% and 90% points. Its count includes its share of the bonds, so a formally empty shell has one too.", "Energies are from the Fermi level, and states are counted down to −17 eV. A shell may have gaps between its marks, so its centre is a mean and needn't be a level. Weight in a distant band can pull a mark far out, and the centre too.", "Densities of states are of both spins, and are converged to about 5%, except beside narrow peaks and in dips. Those at the Fermi level are averaged over about 0.1 eV, so beside a steep edge they take in its tail.", "The rest of the states lies in shells that aren't named, such as most elements' outer s, or in no orbital, as between the atoms. Most metals' empty p shells aren't projected on, so their neighbours' counts and shares take in part of that weight.", "The d shell of Y is wide enough to take in part of the neighbours' states, so its weight in the filled states and at the Fermi level can be too high."], "values": {"filled_shells": {"Y 4d": {"electrons_per_atom": 2.1, "centre_eV": -1.97, "lower_mark_eV": -5.8, "upper_mark_eV": -0.3}, "Nb 4d": {"electrons_per_atom": 4.5, "centre_eV": -1.73, "lower_mark_eV": -4.5, "upper_mark_eV": -0.3}, "Al 3p": {"electrons_per_atom": 2.2, "centre_eV": -2.86, "lower_mark_eV": -6.5, "upper_mark_eV": -0.8}}, "states_at_the_fermi_level_per_eV_per_atom": 0.46, "mean_states_per_eV_per_atom_in_ranges_from_the_fermi_level": {"−1.5 to 0 eV": 0.63, "−0.3 to 0 eV": 0.55, "0 to 0.3 eV": 0.44, "0 to 1.5 eV": 0.47}, "shares_at_the_fermi_level_percent": {"Nb 4d": 36, "Y 4d": 31, "Al 3p": 27, "the rest": 6}, "states_at_the_fermi_level_per_eV_per_atom_of_its_element": {"Y 4d": 0.67, "Nb 4d": 1.16, "Al 3p": 0.19}}, "structure": {"cell": {"a": 4.278, "b": 9.662, "c": 13.378}, "sites": [["Y", "2a", 0, 0, 0], ["Y", "4i", 0, 0, 0.2995], ["Nb", "4h", 0, 0.1853, 0.5], ["Al", "2d", 0.5, 0, 0.5], ["Al", "8l", 0, 0.2819, 0.1348], ["Al", "8l", 0, 0.3632, 0.3416]], "relaxed_in": "r²SCAN", "starting_structure": "a calculated one from the Alexandria database"}, "ground_state": {"method": "r²SCAN", "program": "our DFT code", "energy_above_hull_meV_per_atom": 111, "magnetic_order": "none"}, "notes_on_the_results": {"notes": ["Within 1.5 eV of the Fermi level the density of states, per eV and atom and averaged over about 0.1 eV, is highest (0.82) at the lower end of that range. Within 1.5 eV of the Fermi level it is lowest (0.36) at +1.20 eV."]}, "run_times": {"this_property": ["Our DFT code, r²SCAN single point with density of states (14 atoms, 9×9×9 k-mesh, 17×17×17 k-mesh for the density of states): 56 s on 16 vCPUs (AMD EPYC)."]}}